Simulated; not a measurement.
{"formula": "RbAg2BiCl6", "space_group": "R3", "property": "band gap", "method": {"name": "HSE06, without phonons or spin–orbit coupling, but for the values that name the coupling", "program": "dft", "known_error": "In our tests on 56 compounds of Tl, Pb or Bi, HSE06 without spin–orbit coupling missed the measured gap by 0.5 eV on average, and was usually too wide."}, "notes": ["HSE06's band edges were sought on its k-mesh, at points where the ground state's bands lie at or near their edges, and where its own levels pointed to a narrower gap. So a place that symmetry doesn't fix is usually taken from those bands, and is only rough.", "The change that spin–orbit coupling makes to the gap is from HSE06 made self-consistent with it.", "In our tests on 16 gaps under 4 eV, HSE06 with the coupling was 0.2 eV narrower than measured on average, and it can be 1 eV narrower in an ionic crystal.", "Coordinates of k are in the reciprocal axes of the conventional cell."], "values": {"band_gap_eV": 3.87, "gap_type": "indirect", "valence_top_at": "zone-boundary point k = (0, 0.5, 1)", "conduction_bottom_at": "zone-boundary point k = (0, 0, 1.5)", "least_direct_gap_eV": 3.91, "least_direct_gap_at": "near k = (0, 0, 0.2)", "band_gap_with_spin_orbit_eV": 2.91, "least_direct_gap_with_spin_orbit_eV": 2.96}, "structure": {"cell": {"a": 7.123, "c": 19.002}, "sites": [["Rb", "3a", 0, 0, 0], ["Ag", "3a", 0, 0, 0.2035], ["Ag", "3a", 0, 0, 0.7295], ["Bi", "3a", 0, 0, 0.5316], ["Cl", "9b", 0.0113, 0.3338, 0.7951], ["Cl", "9b", 0.1047, 0.7582, 0.2899]], "relaxed_in": "r²SCAN+rVV10", "starting_structure": "a calculated one from the Alexandria database"}, "ground_state": {"method": "r²SCAN+rVV10", "program": "dft", "energy_above_hull_meV_per_atom": 37, "band_gap_eV": 2.9, "band_gap_with_spin_orbit_eV": 2.02, "magnetic_order": "none"}, "run_times": {"this_property": ["HSE06 single point with band energies, 2 runs (10 atoms): 24 s (16 k-points, bands at 4 k-points) and 38 s (50 k-points, bands at 3 k-points) on 16 vCPUs (Intel Xeon).", "HSE06+SOC single point with band energies (10 atoms, 16 k-points, bands at 4 k-points): 4.9 min on 16 vCPUs (Intel Xeon).", "Together these used 95 vCPU-minutes."]}}